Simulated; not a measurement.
{"material": "amorphous SiO₂/largely crystalline HfO₂ with an oxide layer of 50% Lu and 50% Nb, at 3.6×10¹⁴ cations/cm²", "family": "thinner and thicker dipole layers between amorphous silica and largely crystalline hafnia", "design": {"dopant": "Lu", "codopant": "Nb", "share": 50, "cations": 4}, "added_cations_1e14_per_cm2": {"Lu": 1.81, "Nb": 1.81}, "method": "Learned potentials made this structure. NEP89 quenched the two films, and PET-MAD relaxed them, and then, with every mass set to 25 u, melted the middle of the stack at 5000 K, held it at 3200 K for 4.5 ps, cooled it to 1400 K in 9 ps and then to 100 K, and relaxed it. r²SCAN at 500 eV (PAW, Γ point, dipole correction) then relaxed it for up to 12 steps, towards 0.12 eV/Å. Atoms tagged 0 stayed where the potentials put them, and those tagged 2 moved as one body. The undoped stacks' and crystalline oxides' values were calculated beforehand in the DFT code, with the same PAW files. A threshold shift is the vacuum step of a blank, which is the same stack with a layer of HfO₂, less this stack's. The blank's layer has as many cations as this one. What HSE06 adds to the blank is taken from a blank with eight. No cell was tested for whether bonds still join the silica to the hafnia.", "check_against_measurements": "At this dose the method failed its check. With La, Al and Y, mean shifts from the blank were 0.165 V off, where predicting no shift gives 0.166, though the three came out in the measured order. From the stack with no layer, which wasn't the check's zero, they were 0.05 V off. The measured values were interpolated or scaled from other doses, and the other elements and quantities are unchecked at this one. No measured shift was compared for Lu. No measured shift was compared for Nb.", "limits": "There is no silicon channel, gate metal or fixed charge, and the layer was put at the interface by hand. The potentials have no explicit long-range electrostatics. PET-MAD's energies favour large dipoles more than r²SCAN's do, so it probably exaggerates differences between layers. The slab's free faces can set its gap. The melt's height is fixed by an assumed volume for each oxide, which the added thickness mostly repeats.", "note": "This is one small glass. Its step scatters from glass to glass by 0.6 to 1.2 V, depending on the layer, so only the mean of many is a prediction. A state's shares are as the DFT code divides it among the atoms, and another division would give other shares.", "zero_of_the_shifts": "The blank only adds HfO₂ to HfO₂, which should shift nothing, yet its vacuum step lies 0.21 ± 0.05 V from that of the stack with no layer, for an unknown cause. So the zero of these shifts is unsure by about that much, and those from the blank were mostly more negative than the measured ones. This layer's mean shift is negative from the blank and positive from the stack with no layer, so the calculation doesn't show which way it moves a threshold.", "threshold_shift_of_all_cells_V": {"mean": -0.045, "standard_error": 0.076, "cells": 127, "mean_from_the_stack_with_no_layer": 0.175}, "r2SCAN": {"vacuum_step_hafnia_less_silica_eV": -2.169, "slab_gap_eV": 3.059, "highest_filled_state_shares": {"O": 0.89, "Si": 0.03, "Hf": 0.01, "Nb": 0.0, "Lu": 0.07}, "lowest_empty_state_shares": {"O": 0.37, "Si": 0.01, "Hf": 0.08, "Nb": 0.53, "Lu": 0.01}, "threshold_shift_V": 0.98, "largest_force_left_eV_per_angstrom": 0.273, "dopants": {"Lu": {"effective_coordination_number": 4.18, "oxygen_bond_angstrom": 2.124, "share_of_its_oxygens_on_Si": 0.33, "share_of_its_oxygens_on_Hf": 0.56}, "Nb": {"effective_coordination_number": 3.86, "oxygen_bond_angstrom": 1.866, "share_of_its_oxygens_on_Si": 0.33, "share_of_its_oxygens_on_Hf": 0.44}}, "Si_O_Si_bridges": 43, "oxygens_on_one_Si": 10, "O_O_bonds": 0}, "structure_from_the_learned_potentials": {"cell_angstrom": [10.5, 10.5, 28.0], "elements": "O O Si O O O O O O O Si O O O Si Si O O Si Si O O Si Si O O Si O Si Si O Si Si Si Si Si O Si Si O Si O Si O O O O O Si O O O O O O Si O O O O O O O Si O O Si O O O O O O Hf Hf Hf O O O Hf O O O O O Hf O O O Hf Hf Hf O O O Hf O O O O O Hf O O O O O O O Hf O O O O Hf O Hf O O Hf Hf O O O Hf O O O O O Hf O Hf Hf Hf Hf O Hf O O O Hf O Hf O O O Nb O O Nb O O Lu O Lu", "tags": "101000101101001011110110100000111000111111111010111100001000001000010111221122212111221111121222212112122121221211111212211122222221111211122221111111111111", "positions_angstrom": [[8.649, 7.393, 12.244], [10.096, 2.97, 6.094], [1.227, 9.945, 11.383], [10.276, 7.886, 8.217], [8.275, 9.634, 7.573], [0.673, 5.413, 7.335], [8.518, 5.171, 10.236], [6.567, 9.819, 5.428], [1.231, 6.21, 9.721], [1.164, 0.735, 12.389], [7.968, 6.648, 6.443], [9.242, 4.737, 13.496], [10.433, 0.871, 7.638], [6.603, 4.826, 8.435], [5.358, 6.156, 12.194], [10.237, 1.318, 6.083], [6.484, 1.328, 11.146], [10.24, 2.228, 14.076], [8.94, 3.233, 14.031], [1.577, 4.98, 10.735], [8.426, 7.992, 5.587], [3.828, 1.764, 11.165], [7.384, 2.583, 11.495], [3.906, 7.888, 7.993], [6.457, 6.056, 13.385], [9.047, 0.356, 5.459], [1.273, 0.52, 8.469], [5.052, 3.951, 6.613], [8.095, 9.594, 5.961], [8.754, 8.41, 8.525], [6.49, 3.821, 10.975], [4.02, 8.642, 11.094], [3.23, 2.556, 9.841], [2.573, 0.771, 5.929], [4.541, 2.48, 7.064], [5.128, 10.182, 6.094], [2.599, 9.166, 11.643], [0.802, 0.986, 13.975], [8.96, 8.813, 11.59], [8.221, 10.025, 12.395], [6.904, 5.074, 10.017], [4.296, 5.057, 12.569], [5.057, 0.828, 11.682], [2.856, 4.09, 10.195], [1.59, 5.564, 12.192], [2.347, 10.496, 7.365], [7.778, 2.541, 13.079], [4.578, 6.407, 7.844], [9.459, 3.846, 10.064], [0.366, 3.91, 10.766], [6.074, 6.268, 10.708], [8.744, 2.521, 10.647], [7.896, 7.128, 8.012], [5.435, 1.147, 6.776], [3.135, 2.264, 6.268], [9.962, 4.317, 7.056], [8.519, 8.832, 10.042], [4.354, 2.448, 8.67], [2.32, 7.533, 7.754], [6.473, 6.124, 6.085], [8.878, 5.3, 6.332], [1.109, 0.936, 5.248], [3.973, 8.196, 9.559], [0.96, 6.769, 8.229], [9.624, 3.639, 8.503], [4.681, 8.892, 6.979], [5.628, 5.337, 7.236], [1.915, 1.846, 9.193], [3.78, 10.468, 5.17], [0.036, 8.962, 11.796], [2.015, 1.007, 15.03], [1.006, 10.106, 9.769], [5.656, 5.717, 20.82], [6.91, 2.215, 22.401], [8.545, 4.091, 17.326], [5.46, 2.221, 18.716], [8.379, 5.719, 21.006], [5.656, 2.216, 20.819], [5.618, 0.466, 22.776], [3.253, 7.498, 17.605], [5.617, 7.472, 22.775], [1.652, 0.584, 18.313], [8.27, 3.524, 15.475], [1.642, 7.484, 14.506], [0.364, 3.968, 22.767], [9.495, 7.468, 21.294], [9.306, 7.455, 15.359], [9.772, 7.491, 19.118], [9.812, 5.7, 17.259], [0.653, 9.269, 18.707], [8.461, 0.335, 17.229], [6.913, 9.214, 22.401], [7.308, 9.103, 17.225], [3.131, 2.218, 21.015], [5.659, 9.213, 20.818], [9.493, 3.968, 21.293], [0.364, 0.467, 22.768], [4.513, 7.5, 19.176], [8.38, 9.217, 21.007], [4.461, 4.055, 19.156], [6.983, 7.417, 18.978], [4.243, 7.47, 21.305], [0.019, 10.058, 14.436], [8.06, 7.466, 22.824], [2.805, 3.968, 22.827], [1.796, 8.892, 16.794], [5.617, 3.97, 22.776], [6.909, 8.601, 14.325], [8.058, 3.968, 22.82], [1.656, 9.216, 22.401], [9.754, 3.987, 19.175], [0.363, 7.467, 22.768], [4.182, 2.29, 17.14], [9.513, 2.153, 17.302], [5.904, 5.675, 18.637], [5.311, 0.553, 13.296], [0.41, 2.173, 18.735], [0.407, 5.712, 20.811], [7.317, 5.801, 17.065], [1.657, 5.715, 22.4], [6.912, 5.718, 22.401], [1.806, 7.585, 19.036], [4.512, 0.422, 19.2], [5.015, 9.883, 11.006], [9.494, 0.468, 21.295], [3.128, 9.22, 21.015], [2.804, 0.468, 22.83], [3.129, 5.719, 21.014], [0.403, 2.216, 20.813], [8.06, 0.466, 22.823], [4.245, 0.468, 21.306], [9.709, 0.353, 19.169], [8.276, 6.433, 13.831], [8.447, 7.433, 17.53], [5.812, 9.258, 18.637], [4.245, 3.97, 21.304], [1.654, 3.71, 18.295], [3.241, 4.2, 17.041], [2.021, 5.938, 17.173], [0.406, 9.213, 20.813], [8.377, 2.217, 21.007], [1.658, 2.217, 22.399], [2.803, 7.468, 22.828], [0.681, 5.692, 18.68], [6.899, 3.738, 18.457], [4.536, 5.86, 17.145], [4.417, 9.176, 17.14], [7.035, 10.278, 13.855], [4.523, 7.588, 12.212], [6.886, 0.785, 18.354], [0.439, 8.495, 15.356], [7.816, 0.602, 15.357], [9.841, 9.221, 17.132], [2.758, 5.657, 13.775], [2.808, 4.168, 15.221], [3.109, 0.444, 16.73]]}, "structure_after_r2SCAN": {"cell_angstrom": [10.5, 10.5, 28.0], "elements": "O O Si O O O O O O O Si O O O Si Si O O Si Si O O Si Si O O Si O Si Si O Si Si Si Si Si O Si Si O Si O Si O O O O O Si O O O O O O Si O O O O O O O Si O O Si O O O O O O Hf Hf Hf O O O Hf O O O O O Hf O O O Hf Hf Hf O O O Hf O O O O O Hf O O O O O O O Hf O O O O Hf O Hf O O Hf Hf O O O Hf O O O O O Hf O Hf Hf Hf Hf O Hf O O O Hf O Hf O O O Nb O O Nb O O Lu O Lu", "tags": "101000101101001011110110100000111000111111111010111100001000001000010111221122212111221111121222212112122121221211111212211122222221111211122221111111111111", "positions_angstrom": [[8.627, 7.313, 12.272], [10.096, 2.97, 6.094], [1.152, 9.886, 11.359], [10.276, 7.886, 8.217], [8.275, 9.634, 7.573], [0.673, 5.413, 7.335], [8.506, 5.128, 10.246], [6.567, 9.819, 5.428], [1.214, 6.211, 9.722], [1.105, 0.684, 12.358], [7.968, 6.648, 6.443], [9.208, 4.475, 13.023], [10.433, 0.871, 7.638], [6.603, 4.826, 8.435], [5.347, 6.069, 12.21], [10.237, 1.318, 6.083], [6.368, 1.247, 10.985], [10.107, 2.122, 14.056], [8.852, 3.124, 13.837], [1.56, 4.965, 10.706], [8.426, 7.992, 5.587], [3.693, 1.684, 11.056], [7.317, 2.463, 11.382], [3.906, 7.888, 7.993], [6.456, 6.129, 13.408], [9.047, 0.356, 5.459], [1.273, 0.52, 8.469], [5.052, 3.951, 6.613], [8.095, 9.594, 5.961], [8.754, 8.41, 8.525], [6.473, 3.76, 10.936], [3.941, 8.568, 11.134], [3.177, 2.567, 9.776], [2.573, 0.771, 5.929], [4.541, 2.48, 7.064], [5.128, 10.182, 6.094], [2.489, 9.05, 11.626], [0.682, 0.906, 13.922], [8.846, 8.76, 11.613], [8.057, 9.922, 12.422], [6.9, 5.036, 10.012], [4.381, 4.897, 12.641], [4.94, 0.861, 11.65], [2.854, 4.103, 10.166], [1.618, 5.559, 12.163], [2.347, 10.496, 7.365], [7.666, 2.34, 12.992], [4.578, 6.407, 7.844], [9.449, 3.805, 10.068], [0.37, 3.876, 10.746], [6.073, 6.213, 10.741], [8.72, 2.46, 10.607], [7.896, 7.128, 8.012], [5.435, 1.147, 6.776], [3.135, 2.264, 6.268], [9.962, 4.317, 7.056], [8.449, 8.783, 10.048], [4.354, 2.448, 8.67], [2.32, 7.533, 7.754], [6.473, 6.124, 6.085], [8.878, 5.3, 6.332], [1.109, 0.936, 5.248], [4.018, 8.286, 9.553], [0.96, 6.769, 8.229], [9.624, 3.639, 8.503], [4.681, 8.892, 6.979], [5.628, 5.337, 7.236], [1.858, 1.894, 9.125], [3.78, 10.468, 5.17], [-0.072, 8.955, 11.771], [1.857, 0.976, 14.999], [1.009, 10.101, 9.756], [5.288, 5.709, 20.716], [6.543, 2.207, 22.298], [8.225, 4.096, 17.178], [5.121, 2.211, 18.617], [8.012, 5.711, 20.903], [5.289, 2.208, 20.716], [5.251, 0.458, 22.673], [2.898, 7.47, 17.523], [5.25, 7.464, 22.672], [1.27, 0.582, 18.232], [8.229, 3.809, 15.198], [1.457, 7.439, 14.513], [-0.004, 3.96, 22.664], [9.128, 7.46, 21.191], [9.048, 7.363, 15.205], [9.4, 7.489, 19.02], [9.476, 5.701, 17.163], [0.29, 9.247, 18.604], [8.119, 0.306, 17.158], [6.546, 9.206, 22.298], [6.971, 9.095, 17.138], [2.764, 2.21, 20.912], [5.292, 9.204, 20.714], [9.126, 3.959, 21.19], [-0.003, 0.459, 22.665], [4.156, 7.462, 19.087], [8.013, 9.208, 20.904], [4.115, 4.051, 19.063], [6.626, 7.399, 18.865], [3.876, 7.462, 21.202], [-0.128, 9.994, 14.362], [7.693, 7.458, 22.721], [2.438, 3.96, 22.724], [1.461, 8.881, 16.756], [5.25, 3.962, 22.673], [6.241, 8.977, 14.359], [7.691, 3.96, 22.716], [1.288, 9.208, 22.298], [9.372, 3.991, 19.067], [-0.004, 7.459, 22.665], [3.849, 2.287, 17.057], [9.12, 2.17, 17.203], [5.55, 5.652, 18.52], [5.159, 0.951, 13.262], [0.031, 2.166, 18.628], [0.039, 5.704, 20.708], [6.973, 5.778, 16.976], [1.29, 5.707, 22.296], [6.545, 5.71, 22.298], [1.448, 7.568, 18.964], [4.128, 0.411, 19.084], [4.952, 9.784, 11.352], [9.127, 0.46, 21.192], [2.761, 9.212, 20.912], [2.437, 0.46, 22.727], [2.762, 5.711, 20.91], [0.036, 2.207, 20.71], [7.693, 0.458, 22.719], [3.877, 0.46, 21.203], [9.34, 0.339, 19.063], [8.339, 6.116, 13.7], [8.088, 7.419, 17.417], [5.473, 9.246, 18.538], [3.878, 3.962, 21.201], [1.28, 3.677, 18.187], [2.898, 4.179, 16.949], [1.676, 5.904, 17.122], [0.038, 9.205, 20.71], [8.009, 2.209, 20.904], [1.29, 2.209, 22.296], [2.436, 7.46, 22.725], [0.322, 5.679, 18.594], [6.542, 3.694, 18.273], [4.193, 5.842, 17.031], [4.096, 9.122, 17.066], [6.787, 10.485, 13.768], [4.337, 7.388, 12.179], [6.518, 0.746, 18.279], [0.179, 8.422, 15.278], [7.598, 0.734, 15.322], [9.498, 9.171, 17.004], [2.808, 5.714, 13.724], [2.558, 4.192, 15.119], [2.832, 0.397, 16.741]]}, "run_times": ["melt and quench of 2 cells with the learned potential PET-MAD, 64 runs (156 atoms): 2,317 to 8,830 s each on 4 vCPUs (AMD EPYC, Intel Xeon).", "r²SCAN relaxation, 128 runs (156 atoms): 82 to 700 s each on 16 vCPUs (AMD EPYC, Intel Xeon).", "HSE06 single point, 4 runs (156 atoms): 394 to 645 s each on 16 vCPUs (AMD EPYC, Intel Xeon)."]}